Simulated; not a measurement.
{"formula": "Mg17Al12", "space_group": "I-43m", "property": "dilute substitutional solute", "of": {"solute": "Si"}, "method": {"name": "r²SCAN supercell, relaxed in a fixed cell and corrected for its strain", "program": "dft", "known_error": "In pure non-magnetic metals, plain r²SCAN missed 22 measured heats of solution by 0.13 eV on average and up to 0.5, 32 changes of volume by 0.6 Å³ and up to 3.8, with transition metals' the worst, and 18 bindings with a vacancy by 0.07 eV and up to 0.2, and all three heats at saturation were 0.3 to 0.7 eV too high; no compound was checked."}, "notes": ["One atom of Si took the place of one of Al or Mg in a supercell of 58 atoms that repeats every 10.5 Å, and the atoms were relaxed in the fixed cell. Each of four unlike sites was calculated.", "An element's sites are numbered in the order in which the structure lists them."], "structure": {"cell": {"a": 10.459}, "sites": [["Mg", "2a", 0, 0, 0], ["Mg", "8c", 0.1726, 0.1726, 0.1726], ["Mg", "24g", 0.1432, 0.1432, 0.4592], ["Al", "24g", 0.0907, 0.0907, 0.7237]], "relaxed_in": "r²SCAN", "starting_structure": "a calculated one from the Materials Project"}, "values": {"replaces": "Al", "heat_of_solution_from_its_element_eV": 0.26, "chemical_potential_of_the_replaced_atom_for_that_heat_from_its_element_eV": 0.0, "heat_of_solution_at_saturation_eV": 0.81, "change_of_volume_Å3_per_solute_atom": -3.9}, "ground_state": {"method": "r²SCAN", "program": "dft", "energy_above_hull_meV_per_atom": 1, "magnetic_order": "none"}, "notes_on_the_results": {"notes": ["Its heat of solution on Al is 0.26 eV, counted from Si (space group Fd-3m). That is for the growth of the host that favours the solute most, with a chemical potential, counted from the element at 0 K, of 0.00 eV for Al, in equilibrium with solid MgAl₂ from the Materials Project and solid Mg₃Al₂ from OQMD. The heat would be 0.52 eV on Mg3, 0.80 eV on Mg2 and 1.23 eV on Mg1, in the growth that favours each. At saturation the heat on Al is 0.81 eV, with chemical potentials, counted from the elements at 0 K, of −0.56 eV for Si and 0.00 eV for Al, in equilibrium with solid MgAl₂ from the Materials Project, solid Mg₃Al₂ from OQMD and solid Mg₂Si from the Materials Project. That heat depends on how stable solid Mg₃Al₂ really is, for which only a predicted structure was used. The higher the heat at saturation, the less dissolves.", "With the Si on Al, relaxing moves the nearest atoms: 3 Al by 0.06 Å inwards on average; 8 Mg by under 0.01 Å on average. The Si ends 0.03 Å off the site, and as nearest neighbours has 3 Al at 2.61 to 2.68 Å and 8 Mg at 2.84 to 3.20 Å. By the cell's stress and the host's bulk modulus, each atom of Si would shrink the crystal by 3.9 Å³, or 20% of a mean atom's volume. This state has no moments, and no run started with one on the solute.", "On Mg3 the Si would change the volume by −6.3 Å³, ends 0.57 Å off the site, and has 3 Al at 2.69 Å and 6 Mg at 2.86 to 3.16 Å. On Mg2 it would change the volume by −5.2 Å³, and has 7 Mg at 2.73 to 3.71 Å and 9 Al at 2.88 to 4.08 Å. On Mg1 it would change the volume by +0.8 Å³, ends 0.74 Å off the site, and has 4 Al at 2.64 to 3.17 Å and 3 Mg at 2.83 Å.", "No site between the atoms was calculated. Each cell was relaxed again after the Si had been pushed 0.3 Å off its place, so that no symmetry could hold it. That lowered the cell's energy by 0.12 eV for the lone Si on Mg1, and the results above are for that form. A lower form may still have been missed. Zero-point motion and the entropy of vibrations are left out."]}, "run_times": {"this_property": ["Choice of a supercell: 2 s on 16 vCPUs (AMD EPYC).", "r²SCAN single point, 9 runs: from 13 s (29 atoms, 256 k-points) to 2.4 min (58 atoms, 128 k-points) on 16 vCPUs, summing to 9.5 min.", "r²SCAN relaxation in a fixed cell, 13 runs (58 atoms, 3×3×3 k-mesh): from 18 s (3 steps) to 1.7 min (7 steps) on 16 vCPUs (AMD EPYC), summing to 12 min.", "Together these used 5.7 vCPU-hours.", "Its runs, timed or not, include those on the perfect crystal, but not any shared ones behind its elements' energies and its competing phases."]}}